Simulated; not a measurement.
{"formula": "Nb12PtAu3", "space_group": "Pmmm", "property": "electric field gradients and quadrupole couplings", "method": {"name": "r²SCAN", "program": "dft", "known_error": "In our tests on 74 crystals, 83 quadrupole couplings of various elements lay typically 10% from the measured ones, and within 25% four times in five, though small ones can be far off."}, "notes": ["Spin–orbit coupling is left out, which can move the gradients at and beside Pt and Au. In our tests it moved some heavy elements' by next to nothing, and Bi's in Bi₂Se₃ by over half."], "caution": "Some of these results are doubtful; see the notes after them.", "values": {"sites": null}, "structure": {"cell": {"a": 5.202, "b": 5.205, "c": 10.423}, "sites": [["Nb", "2i", 0.2536, 0, 0], ["Nb", "2j", 0.2503, 0, 0.5], ["Nb", "2r", 0, 0.5, 0.1215], ["Nb", "2r", 0, 0.5, 0.3735], ["Nb", "4v", 0.5, 0.2527, 0.248], ["Pt", "1f", 0.5, 0.5, 0], ["Au", "1h", 0.5, 0.5, 0.5], ["Au", "2q", 0, 0, 0.2492]], "relaxed_in": "r²SCAN", "starting_structure": "a guess, made by putting other elements into another crystal's structure, and relaxing or resizing it with learned potentials"}, "ground_state": {"method": "r²SCAN", "program": "dft", "energy_above_hull_meV_per_atom": 9, "magnetic_order": "none"}, "notes_on_the_results": {"notes": ["The gradients are for atoms at rest. Vzz is the tensor's principal value of largest size, in 10²¹ V/m², and η its asymmetry. C_Q is the size of eQVzz/h, for ¹⁹⁷Au, which has spin 3/2 and Q = +547 mb (Stone, IAEA, INDC(NDS)-0833, 2021). A site's number counts its element's sites in the structure's order. None is given as a value, since a gradient at Au didn't settle.", "The gradient at Au1 didn't settle, since its Vzz of about +0.26 changes by 0.13 on a coarser mesh of k-points.", "At Au2, Vzz = −0.37 along b and η = 0.48, so ¹⁹⁷Au has C_Q = 4.90 MHz and its NQR line at 2.54 MHz. A coarser mesh of k-points changes it by 24%.", "By Löwdin's projections, Au2's d orbitals hold 9.41 electrons, and dxy + dx²−y² − (dxz + dyz)/2 − dz² is 0.00, with z along the axis of Vzz. These counts move charge from anions to cations, so they compare only between sites with like neighbours, and to about 0.03 electron. A positive imbalance makes Vzz more positive, but uneven p orbitals, which aren't counted, often outweigh it.", "Vzz at other sites: Nb1 +6.55, Nb2 +8.78, Nb3 +8.93, Nb4 +5.47, Nb5 +7.52, Pt −0.92.", "At another element's site that isn't called unsure, a coarser mesh of k-points may change the gradient by up to a quarter, or by 0.04 × 10²¹ V/m² where it is small."]}, "run_times": {"this_property": ["r²SCAN single point with electric field gradients, 2 runs (16 atoms, 800 eV cutoff): 27 s (320 k-points) and 59 s (648 k-points) on 16 vCPUs (AMD EPYC).", "r²SCAN single point (16 atoms, 320 k-points): 23 s on 16 vCPUs (AMD EPYC).", "Together these used 29 vCPU-minutes."]}}